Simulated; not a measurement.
{"fragment": "Ir(CH2CHCH2)(CO)3", "formula": "IrC6H5O3", "face": "IrSi(011)", "about": "Part of a network of reactions for the thermal atomic layer deposition of IrSi on itself. The slab was cut from the crystal at rev-vdW-DF2's lattice (a = 5.556, b = 3.295, c = 6.265 Å), and is 7.4 Å thick, with its lowest 50% of atoms held and Si outermost. In rev-vdW-DF2 it had the lowest surface energy, by only 1 to 3%, of 38 endings of 9 low-index faces that aren't polar, each in its smallest cell, at chemical potentials midway between those of the film's equilibria with its two neighbouring solids. In rev-vdW-DF2's tests of this slab with Cl, CO and an adatom, a finer k-mesh than the energies' moved an energy of adsorption by up to 0.03 eV (1.6%), and more held layers by 0.07 eV (4.1%), where the percentages are of those energies' mean size.", "method": "Plane-wave PAW DFT. rev-vdW-DF2 made the structures and vibrations, from starts that learned potentials proposed, and r²SCAN+rVV10, optB88-vdW and RPBE are single points on those structures. optB88-vdW is close kin to rev-vdW-DF2, so their agreement shows little, and RPBE has no dispersion, so it binds large fragments too weakly. A star marks what is adsorbed. Each fragment is alone in its cell on a clean face, where a film that grows is crowded and rough. Energies are electronic, with no zero-point energy unless they say so. The slab is Ir48Si48, with its lowest 48 atoms held, in a cell of 1.57 nm² by 25 Å, with a dipole correction. Its k-mesh is 2×2 shifted for structures and 2×2 shifted for energies, which are extrapolated from a Gaussian smearing of 0.2 eV. Each energy had a search for lower electronic states. rev-vdW-DF2's also tested for a magnet, and the other methods have spin only where it found one. Free molecules and solids were relaxed in rev-vdW-DF2 too, in cells and meshes of their own, and each method has one cutoff for them and the slab. Atoms count as bonded within 1.22 times the sum of their covalent radii plus 0.1 Å, and hollows of different stacking aren't told apart. Wavenumbers are with the slab held still, so by the reduced mass the stretch of a bond to one of its atoms is too low, by up to about half where that atom is much the lighter.", "search": "The learned potential PET-MAD relaxed 112 starts, which were made by bringing the free molecule down onto the face, and as that could put its centre on the slab, 72 more that were docked. It then tried 96 changes to the lowest. Another learned potential relaxed 144 more starts. DFT relaxed 4 of the proposed structures.", "known_errors": ["Against 9 binding energies of H, O and small molecules on Ru, Rh and Ir, derived from measurements, the mean absolute error was 0.33 eV (29% of the mean size) in rev-vdW-DF2, 0.49 (43%) in r²SCAN+rVV10, 0.33 (29%) in optB88-vdW and 0.29 (25%) in RPBE. In rev-vdW-DF2, all of them were too strong. RPBE's error is mostly that of NH₃ and two alkanes, which it binds too weakly or not at all. In rev-vdW-DF2, 7 differences between them of over 0.2 eV (0.61 on average) were 25% off, and 100% had the right sign. So rev-vdW-DF2 missed our pass mark (0.2 eV and 25%, with differences under 50% off and 85% right in sign). Trends between faces are barely tested. No measured case had a halogen, a precursor or a large ligand, or was on Mo or a compound.", "In all 26 whole reactions that were checked against tabulated enthalpies (of metal halides, carbonyls and RuO₄), all four methods put the way from the gaseous precursor to the film too far uphill, by a mean 1.6 to 1.9 eV a molecule (47% to 57% of the mean size). Their spread doesn't show this error, and how it's shared among the steps is unknown.", "A random 75 early fragments were searched again, about three times as hard and from another seed. In rev-vdW-DF2 that found a state over 0.1 eV lower (3% of a mean formation energy) in 6 of them, by at most 0.8 eV. The larger ones among them had had about 50 to 65 starts on PET-MAD, where later ones have 112."], "first_starts_that_became_something_else_on_PET-MAD": {"Ir(CH2CHCH2)(CO)2* + CO*": 2}, "adsorption_energy_eV": {"reaction": "Ir(CH2CHCH2)(CO)3(g) → Ir(CH2CHCH2)(CO)3*", "rev-vdW-DF2": -2.93, "r²SCAN+rVV10": -3.53, "optB88-vdW": -2.82, "RPBE": -1.02, "range": "2.51 eV, 97% of their mean size (0.71 eV without RPBE)", "signs": "agree"}, "formation_energy_eV": {"reaction": "Ir(solid) + 6 CH4(g) + 3 H2O(g) → Ir(CH2CHCH2)(CO)3* + 12.5 H2(g)", "rev-vdW-DF2": 6.77, "r²SCAN+rVV10": 7.36, "optB88-vdW": 6.57, "RPBE": 8.9, "range": "2.33 eV, 31% of their mean size (0.79 eV without RPBE)", "signs": "agree"}, "desorption": {"about": "Whole, by detailed balance with an ideal gas, assuming that every collision sticks with no barrier, on 15 sites a nm². It may react sooner. The adsorbate's atoms vibrate harmonically on a rigid slab, with imaginary modes and those under 50 cm⁻¹ raised to that, which understates the entropy of what is loosely bound.", "°C": [200, 300, 400], "rev-vdW-DF2_zero_point_change_on_adsorbing_eV": 0.04, "free_energy_of_adsorption_at_10_Pa_eV": {"rev-vdW-DF2": [-1.29, -0.95, -0.61], "r²SCAN+rVV10": [-1.88, -1.54, -1.21], "optB88-vdW": [-1.17, -0.83, -0.5], "RPBE": [0.63, 0.96, 1.3]}, "log10_rate_constant_per_s": {"rev-vdW-DF2": [-10.0, -4.7, -1.0], "r²SCAN+rVV10": [-16.4, -10.0, -5.5], "optB88-vdW": [-8.8, -3.7, -0.1], "RPBE": [10.3, 12.1, 13.3], "range": [26.7, 22.1, 18.8], "range_without_RPBE": [7.6, 6.3, 5.4]}}, "in_rev-vdW-DF2": {"bonded": "Ir to 1 Ir and 1 Si; C to 1 Si; C to 1 Ir; O to 1 Si", "bonds_to_the_slab_Å": {"Ir1–Si(s)": [2.62], "Ir1–Ir(s)": [2.96], "C7–Si(s)": [1.92], "C14–Ir(s)": [1.98], "O15–Si(s)": [1.84]}, "own_bonds_Å": {"Ir1–C2": 2.24, "Ir1–C5": 2.28, "C2–C5": 1.42, "C5–C7": 1.51, "Ir1–C10": 1.92, "C10–O11": 1.15, "Ir1–C12": 1.91, "C12–O13": 1.15, "Ir1–C14": 2.08, "C14–O15": 1.3}, "bader_charge_e": -1.34, "bader_charges_e": {"Ir1": 0.46, "C2": -0.09, "C5": -0.1, "C7": -0.6, "C10": 0.93, "O11": -1.1, "C12": 0.97, "O13": -1.11, "C14": 0.41, "O15": -1.28}, "work_function_eV": {"clean": 4.95, "with_it": 4.7}, "d_band_centre_of_the_bonded_atoms_when_clean_eV": -2.11, "largest_move_of_a_slab_atom_Å": 0.25, "wavenumbers_cm-1": "46 59 70 77 83 95 108 154 199 212 231 322 356 391 394 423 434 442 461 476 498 513 544 587 727 775 795 870 954 963 1005 1089 1153 1224 1250 1369 1401 1468 1986 2020 2918 2982 2997 3035 3122", "poses_and_their_eV_above_it_on_the_structures_mesh": [["Ir to 1 Ir and 1 Si; C to 1 Si; C to 1 Ir; O to 1 Si", 0.0], ["Ir to 4 Ir and 2 Si; C to 1 Si; C to 1 Ir (×3)", 0.13], ["Ir to 2 Ir and 1 Si; C to 1 Si; C to 1 Ir", 0.21]], "structure_Å": "Ir1 0.00 0.00 1.92; C2 0.87 1.32 3.51; H3 1.24 0.72 4.34; H4 0.12 2.07 3.77; C5 1.65 1.51 2.35; H6 1.41 2.42 1.77; C7 3.04 0.98 2.08; H8 3.80 1.74 2.36; H9 3.26 0.05 2.62; C10 1.05 -1.38 2.76; O11 1.66 -2.13 3.39; C12 -1.66 -0.76 2.45; O13 -2.67 -1.17 2.85; C14 -1.01 1.62 1.11; O15 -1.05 2.84 1.58; Ir(s) 0.84 0.37 -0.89; Si(s) 0.52 -1.79 0.08; Si(s) 3.11 0.76 0.17; Ir(s) -1.80 1.30 -0.67; Si(s) -1.59 3.76 0.09"}, "run_times": ["a search for a fragment's poses with the learned potential PET-MAD (111 atoms): 1,327 s on 16 vCPUs (AMD EPYC).", "relaxations with a learned potential, and not DFT (111 atoms): 31 s on one shared H100.", "rev-vdW-DF2 relaxation of a slab, 5 runs (96 to 111 atoms): 55 to 399 s each on 16 vCPUs (AMD EPYC).", "rev-vdW-DF2 single point on a slab, with a search for lower electronic states, 3 runs (96 to 111 atoms): 29 to 308 s each on 16 vCPUs (AMD EPYC).", "r²SCAN+rVV10 single point on a slab, with a search for lower electronic states, 2 runs (96 to 111 atoms): 116 to 169 s each on 16 vCPUs (AMD EPYC).", "optB88-vdW single point on a slab, with a search for lower electronic states, 2 runs (96 to 111 atoms): 31 to 61 s each on 16 vCPUs (AMD EPYC).", "RPBE single point on a slab, with a search for lower electronic states, 2 runs (96 to 111 atoms): 21 to 44 s each on 16 vCPUs (AMD EPYC).", "rev-vdW-DF2 force constants of an adsorbate by finite differences in the DFT code, 3 runs (111 atoms): 714 to 1,057 s each on 16 vCPUs (AMD EPYC, Intel Xeon)."]}